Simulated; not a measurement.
{"formula": "Rb3FeSe4", "space_group": "C2", "property": "effective masses", "method": {"name": "r²SCAN+rVV10 without spin–orbit coupling or phonons, as the bare bands' conductivity masses, averaged over each edge's carriers at 300 K", "program": "The DFT code and BoltzTraP2 26.3.1"}, "notes": ["A carrier's mass is the harmonic mean over directions.", "The distance to the next band is the least at one k-point, among the states within 0.1 eV of the edge.", "The moments are held in their order, which a real crystal may have lost at 300 K. Another order, even of nearly the same energy, can halve or double a heavy mass.", "The remaining notes are on the crystal's structure and ground state.", "Without a U, the gap in r²SCAN+rVV10 of a compound with moments on an open d shell can be several times too narrow.", "r²SCAN+rVV10 can choose the wrong magnetic order, or give one to a crystal that really has none."], "caution": "Some of these results are doubtful; see the notes after them.", "structure": {"cell": {"a": 14.009, "b": 6.813, "c": 5.639, "beta": 103.04}, "sites": [["Rb", "2a", 0, 0, 0], ["Rb", "4c", 0.2068, 0.3272, 0.7566], ["Fe", "2b", 0, 0.6764, 0.5], ["Se", "4c", 0.0598, 0.4859, 0.1882], ["Se", "4c", 0.1464, 0.8405, 0.6529]], "relaxed_in": "r²SCAN+rVV10", "starting_structure": "a calculated one from the Alexandria database"}, "values": {"electron_mass_mₑ": 3.5, "electron_masses_by_direction_mₑ": {"at 30° from the normal to the ab plane": 2.0, "at 10° from [10−1]": 4.6, "along b": 7.8}, "electron_density_of_states_mass_mₑ": 2.9, "effective_density_of_conduction_states_at_300_K_per_cm3": 1.3e+20, "distance_to_the_next_conduction_band_of_its_spin_eV": 0.04, "hole_mass_mₑ": 3.1, "hole_masses_by_direction_mₑ": {"at 3° from c": 1.6, "along b": 3.6, "at 3° from the normal to the bc plane": 16}, "hole_density_of_states_mass_mₑ": 3.9, "effective_density_of_valence_states_at_300_K_per_cm3": 1.9e+20, "distance_to_the_next_valence_band_of_its_spin_eV": 0.25}, "ground_state": {"method": "r²SCAN+rVV10", "program": "dft", "energy_above_hull_meV_per_atom": 65, "magnetic_order": "antiferromagnetic"}, "notes_on_the_results": {"notes": ["The gap of these bands, 1.00 eV, is well under HSE06's, 1.74, but HSE06 can overstate the gaps of such compounds, so either may be the nearer.", "The magnetic cell is twice as large as the crystal's primitive cell. That folds the bands, so the next band can be the same one, brought from another wavevector.", "The remaining notes are on the crystal's structure and ground state.", "The crystal's relaxation began in space group Imm2 with 8 atoms in the primitive cell, and didn't keep that symmetry."], "on_the_method": {"known_error": "We have no test on magnets or on bands as narrow as its electrons' and holes', whose masses depend strongly on the functional, and whose real carriers often hop as small polarons."}}, "run_times": {"this_property": ["r²SCAN+rVV10 single point with band energies, 2 runs (16 atoms, 96 k-points, spin-polarised): 2.6 min (bands at 1 k-point) and 2.7 min (bands at 35 k-points) on 4 vCPUs (Intel Xeon).", "r²SCAN+rVV10 single point with band energies, 4 runs (16 atoms, 96 k-points, spin-polarised): from 5.1 min (bands at 248 k-points) to 16 min (bands at 320 k-points) on 16 vCPUs (Intel Xeon), summing to 44 min.", "BoltzTraP2, band interpolation and Boltzmann transport (16 atoms, 14 bands, 486 irreducible k-points): 10 s on 4 vCPUs (AMD EPYC).", "Together these used 12 vCPU-hours."]}}